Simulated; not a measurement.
{"formula": "Ba3CrZr2O9", "space_group": "C2/m", "property": "infrared spectrum", "method": {"name": "r²SCAN+U (U = 1 eV on Cr), from the harmonic vibrations at Γ and the Born charges, with those charges from Berry phases, and with the electronic permittivity in HSE06", "program": "dft", "known_error": "In our tests of r²SCAN on 200 measured infrared and Raman lines of 41 crystals, half of the frequencies were within 1.6% and nine in ten within 7%, soft ones worst, but no intensity was compared with a measurement; none of those tests was on a magnet."}, "notes": ["In our tests HSE06's electronic permittivity was 5% below the measured one in MnO, and 7 to 25% below PBEsol+U's in four oxides.", "By symmetry, the optical modes are 9Ag + 6Bg, seen in Raman spectra alone; and 11Au + 16Bu, seen in infrared spectra alone.", "Only a few kinds of bond are examined in naming a mode's motion, so it may also stretch others.", "The lines are at their harmonic, transverse frequencies. Stability away from Γ wasn't calculated. Intensities are areas, averaged over directions and for a mole of the formula as it's written. A relative one has the largest as 100, and is null where symmetry forbids the line. Brackets give the direction of the field that is absorbed. Only the main shares of the kinetic energy are given.", "The remaining notes are on the crystal's structure and ground state.", "r²SCAN+U can choose the wrong magnetic order, or give one to a crystal that really has none.", "With a U, an order of the d orbitals can distort a crystal far more than it really does."], "caution": "Some of these results are doubtful; see the notes after them.", "values": {"infrared_active_lines": 27, "strongest_line_cm-1": 135, "its_intensity_km_per_mol": 3161, "total_intensity_km_per_mol": 23517, "highest_polar_longitudinal_frequency_cm-1": 791, "lines": [{"frequency_cm-1": 95, "symmetry": "Bu (⊥ b)", "relative_intensity": 7, "raman_active": false, "kinetic_energy": "Ba 93%"}, {"frequency_cm-1": 105, "symmetry": "Bg", "relative_intensity": null, "raman_active": true, "kinetic_energy": "Ba 96%"}, {"frequency_cm-1": 105, "symmetry": "Ag", "relative_intensity": null, "raman_active": true, "kinetic_energy": "Ba 95%"}, {"frequency_cm-1": 107, "symmetry": "Ag", "relative_intensity": null, "raman_active": true, "kinetic_energy": "Ba 93%"}, {"frequency_cm-1": 110, "symmetry": "Bu (⊥ b)", "relative_intensity": 1, "raman_active": false, "kinetic_energy": "Ba 94%"}, {"frequency_cm-1": 110, "symmetry": "Au (∥ b)", "relative_intensity": 9, "raman_active": false, "kinetic_energy": "Ba 91%"}, {"frequency_cm-1": 135, "symmetry": "Au (∥ b)", "relative_intensity": 100, "raman_active": false, "kinetic_energy": "O 65%, Ba 34%"}, {"frequency_cm-1": 139, "symmetry": "Bu (⊥ b)", "relative_intensity": 44, "raman_active": false, "kinetic_energy": "Ba 45%, O 42%"}, {"frequency_cm-1": 144, "symmetry": "Bu (⊥ b)", "relative_intensity": 17, "raman_active": false, "kinetic_energy": "Ba 48%, O 27%, Zr 17%"}, {"frequency_cm-1": 149, "symmetry": "Au (∥ b)", "relative_intensity": 57, "raman_active": false, "kinetic_energy": "Zr 39%, O 29%, Ba 18%"}, {"frequency_cm-1": 161, "symmetry": "Bu (⊥ b)", "relative_intensity": 73, "raman_active": false, "kinetic_energy": "O 53%, Zr 25%"}, {"frequency_cm-1": 162, "symmetry": "Au (∥ b)", "relative_intensity": 0, "raman_active": false, "kinetic_energy": "O 92%"}, {"frequency_cm-1": 175, "symmetry": "Bg", "relative_intensity": null, "raman_active": true, "kinetic_energy": "O 95%"}, {"frequency_cm-1": 176, "symmetry": "Au (∥ b)", "relative_intensity": 27, "raman_active": false, "kinetic_energy": "O 88%"}, {"frequency_cm-1": 179, "symmetry": "Bu (⊥ b)", "relative_intensity": 63, "raman_active": false, "kinetic_energy": "O 73%, Zr 21%"}, {"frequency_cm-1": 181, "symmetry": "Bg", "relative_intensity": null, "raman_active": true, "kinetic_energy": "O 95%"}, {"frequency_cm-1": 182, "symmetry": "Ag", "relative_intensity": null, "raman_active": true, "kinetic_energy": "O 82%, Zr 16%"}, {"frequency_cm-1": 252, "symmetry": "Bu (⊥ b)", "relative_intensity": 92, "raman_active": false, "kinetic_energy": "Zr 52%, O 44%"}, {"frequency_cm-1": 262, "symmetry": "Bu (⊥ b)", "relative_intensity": 9, "raman_active": false, "kinetic_energy": "O 83%"}, {"frequency_cm-1": 266, "symmetry": "Bg", "relative_intensity": null, "raman_active": true, "kinetic_energy": "Zr 85%"}, {"frequency_cm-1": 269, "symmetry": "Au (∥ b)", "relative_intensity": 14, "raman_active": false, "kinetic_energy": "O 86%"}, {"frequency_cm-1": 280, "symmetry": "Ag", "relative_intensity": null, "raman_active": true, "kinetic_energy": "Zr 81%"}, {"frequency_cm-1": 280, "symmetry": "Au (∥ b)", "relative_intensity": 0, "raman_active": false, "kinetic_energy": "O 97%"}, {"frequency_cm-1": 285, "symmetry": "Ag", "relative_intensity": null, "raman_active": true, "kinetic_energy": "Zr 82%"}, {"frequency_cm-1": 308, "symmetry": "Bu (⊥ b)", "relative_intensity": 32, "raman_active": false, "kinetic_energy": "Cr 53%, O 41%"}, {"frequency_cm-1": 326, "symmetry": "Au (∥ b)", "relative_intensity": 13, "raman_active": false, "kinetic_energy": "Cr 46%, O 45%"}, {"frequency_cm-1": 341, "symmetry": "Bu (⊥ b)", "relative_intensity": 26, "raman_active": false, "kinetic_energy": "O 66%, Cr 33%"}, {"frequency_cm-1": 374, "symmetry": "Bg", "relative_intensity": null, "raman_active": true, "kinetic_energy": "O 99%"}, {"frequency_cm-1": 377, "symmetry": "Bu (⊥ b)", "relative_intensity": 19, "raman_active": false, "kinetic_energy": "O 63%, Cr 34%"}, {"frequency_cm-1": 380, "symmetry": "Au (∥ b)", "relative_intensity": 7, "raman_active": false, "kinetic_energy": "O 76%, Cr 20%"}, {"frequency_cm-1": 393, "symmetry": "Ag", "relative_intensity": null, "raman_active": true, "kinetic_energy": "O 97%"}, {"frequency_cm-1": 420, "symmetry": "Bg", "relative_intensity": null, "raman_active": true, "kinetic_energy": "O 98%", "motion": "stretches Cr–O"}, {"frequency_cm-1": 429, "symmetry": "Ag", "relative_intensity": null, "raman_active": true, "kinetic_energy": "O 95%"}, {"frequency_cm-1": 437, "symmetry": "Bu (⊥ b)", "relative_intensity": 9, "raman_active": false, "kinetic_energy": "O 75%, Cr 22%"}, {"frequency_cm-1": 478, "symmetry": "Bu (⊥ b)", "relative_intensity": 38, "raman_active": false, "kinetic_energy": "O 99%"}, {"frequency_cm-1": 478, "symmetry": "Au (∥ b)", "relative_intensity": 29, "raman_active": false, "kinetic_energy": "O 98%"}, {"frequency_cm-1": 484, "symmetry": "Bu (⊥ b)", "relative_intensity": 35, "raman_active": false, "kinetic_energy": "O 94%"}, {"frequency_cm-1": 514, "symmetry": "Ag", "relative_intensity": null, "raman_active": true, "kinetic_energy": "O 98%", "motion": "stretches Cr–O"}, {"frequency_cm-1": 526, "symmetry": "Bu (⊥ b)", "relative_intensity": 6, "raman_active": false, "kinetic_energy": "O 100%"}, {"frequency_cm-1": 533, "symmetry": "Au (∥ b)", "relative_intensity": 15, "raman_active": false, "kinetic_energy": "O 99%"}, {"frequency_cm-1": 729, "symmetry": "Ag", "relative_intensity": null, "raman_active": true, "kinetic_energy": "O 98%", "motion": "stretches Cr–O"}, {"frequency_cm-1": 782, "symmetry": "Bu (⊥ b)", "relative_intensity": 2, "raman_active": false, "kinetic_energy": "O 97%"}]}, "structure": {"cell": {"a": 10.088, "b": 5.779, "c": 7.115, "beta": 90.6}, "sites": [["Ba", "2a", 0, 0, 0], ["Ba", "4i", 0.3329, 0, 0.6635], ["Cr", "2c", 0, 0, 0.5], ["Zr", "4i", 0.3328, 0, 0.1752], ["O", "2b", 0, 0.5, 0], ["O", "4e", 0.25, 0.25, 0], ["O", "4i", 0.1642, 0, 0.3407], ["O", "8j", 0.0775, 0.2366, 0.6567]], "relaxed_in": "r²SCAN+U (U = 1 eV on Cr)", "starting_structure": "a calculated one from the Alexandria database"}, "ground_state": {"method": "r²SCAN+U", "program": "dft", "energy_above_hull_meV_per_atom": 34, "magnetic_order": "antiferromagnetic"}, "notes_on_the_results": {"notes": ["The second strongest line, at 252 cm⁻¹, is 92% as strong as the strongest, so a small error could make them change places.", "The Born charges, as means over directions and each element's atoms, are 2.73 for Ba, 5.67 for Cr, 6.58 for Zr and −3.00 for O. A line's dipole needn't follow from the mean Born charges, since their principal values run from 4.32 to 6.61 for Cr and from −5.33 to −1.75 for O.", "The remaining notes are on the crystal's structure and ground state.", "The crystal's relaxation began in space group P-3m1 with 15 atoms in the primitive cell, and didn't keep that symmetry.", "In our tests on oxides of tetravalent or pentavalent Cr, so narrow a gap in r²SCAN with a U was typically a quarter of HSE06's. So it may be several times too narrow, though the only one that we could set against measurement was too wide."]}, "run_times": {"this_property": ["r²SCAN+U finite-difference Γ-point phonons with their ground state (30 atoms, 108 k-points, spin-polarised): 92 min on 16 vCPUs (Intel Xeon).", "r²SCAN+U single point with Berry-phase polarisation, 28 runs (30 atoms, 7×7×7 k-mesh, spin-polarised): 97 s to 11 min each on 16 vCPUs, summing to 2.1 h.", "HSE06 single point (30 atoms, 24 k-points, spin-polarised): 25 min on 16 vCPUs (Intel Xeon).", "HSE06 DFPT permittivity and Born charges with their ground state (30 atoms, 24 k-points, spin-polarised): 1.9 h on 32 vCPUs (Intel Xeon).", "Together these used 126 vCPU-hours."]}}